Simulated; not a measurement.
{"formula": "NiRhIrPt", "space_group": "P4mm", "property": "orbital make-up of the electronic states", "method": {"name": "r²SCAN, with Löwdin's projections of the states", "program": "our DFT code", "known_error": "In our tests on 61 crystals, our DFT code and VASP agreed within 0.05 eV on a centre and 1 point on a share nine times in ten, but another choice of orbitals often changes a share by 10 to 60% of itself, and typically moves a centre by 0.1 eV, or by 0.3 for an early metal's d and 0.7 for a metal's p."}, "notes": ["Our DFT code projects the states on free atoms' orbitals, made orthogonal by Löwdin's method, and our own script averages over energy, so counts and shares are approximate.", "A shell's centre is the mean energy of the middle 80% of its filled states, over all its element's atoms, and its marks are the means around their 10% and 90% points. Its count includes its share of the bonds, so a formally empty shell has one too.", "Energies are from the Fermi level, and states are counted down to −12 eV. A shell may have gaps between its marks, so its centre is a mean and needn't be a level. Weight in a distant band can pull a mark far out, and the centre too.", "Densities of states are of both spins, and are converged to about 5%, except beside narrow peaks and in dips. Those at the Fermi level are averaged over about 0.1 eV, so beside a steep edge they take in its tail.", "The rest of the states lies in shells that aren't named, such as most elements' outer s, or in no orbital, as between the atoms. Most metals' empty p shells aren't projected on, so their neighbours' counts and shares take in part of that weight.", "These states are calculated without spin–orbit coupling, which would split Ir 5d and Pt 5d.", "The remaining notes are on the crystal's structure and ground state.", "r²SCAN can give a metal moments that are too large, or that the real one lacks, and can choose the wrong order."], "caution": "The crystal's structure or ground state is in some doubt; see the notes after the results.", "structure": {"cell": {"a": 2.703, "c": 7.383}, "sites": [["Ni", "1a", 0, 0, 0], ["Rh", "1a", 0, 0, 0.4841], ["Ir", "1b", 0.5, 0.5, 0.2329], ["Pt", "1b", 0.5, 0.5, 0.7564]], "relaxed_in": "r²SCAN", "starting_structure": "a calculated one from the Alexandria database"}, "values": {"filled_shells": {"Ni 3d": {"electrons_per_atom": 8.7, "centre_eV": -2.03, "lower_mark_eV": -4.4, "upper_mark_eV": -0.6}, "Rh 4d": {"electrons_per_atom": 8.2, "centre_eV": -3.16, "lower_mark_eV": -6.1, "upper_mark_eV": -0.7}, "Ir 5d": {"electrons_per_atom": 7.8, "centre_eV": -3.8, "lower_mark_eV": -6.3, "upper_mark_eV": -0.9}, "Pt 5d": {"electrons_per_atom": 8.9, "centre_eV": -3.74, "lower_mark_eV": -6.1, "upper_mark_eV": -1.0}}, "states_at_the_fermi_level_per_eV_per_atom": 0.92, "mean_states_per_eV_per_atom_in_ranges_from_the_fermi_level": {"−1.5 to 0 eV": 1.37, "−0.3 to 0 eV": 0.96, "0 to 0.3 eV": 1.02, "0 to 1.5 eV": 0.84}, "shares_at_the_fermi_level_percent": {"Rh 4d": 27, "Ir 5d": 27, "Ni 3d": 23, "Pt 5d": 16, "the rest": 7}, "states_at_the_fermi_level_per_eV_per_atom_of_its_element": {"Ni 3d": 0.84, "Rh 4d": 1.01, "Ir 5d": 1.0, "Pt 5d": 0.58}}, "ground_state": {"method": "r²SCAN", "program": "our DFT code", "energy_above_hull_meV_per_atom": 35, "magnetic_order": "antiferromagnetic", "kind_of_order_is_decided_in_this_method": false}, "notes_on_the_results": {"notes": ["Within 1.5 eV of the Fermi level the density of states, per eV and atom and averaged over about 0.1 eV, is highest (1.65) at −0.65 eV. Within 1.5 eV of the Fermi level it is lowest (0.29) at the upper end of that range.", "The remaining notes are on the crystal's structure and ground state.", "The magnetic order is undecided, since the lowest states are too close to rank with confidence."]}, "run_times": {"this_property": ["Our DFT code, r²SCAN single point with density of states (8 atoms, 405 k-points, 2,601-point k-mesh for the density of states, spin-polarised): 32 s on 16 vCPUs (AMD EPYC)."]}}